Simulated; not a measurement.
{"formula": "Ba2Sb2O2Se3", "space_group": "C2/m", "property": "spin–orbit splittings at the band edges", "method": {"name": "r²SCAN with spin–orbit coupling", "program": "dft", "known_error": "In our tests on 11 semiconductors with no atom heavier than tellurium, r²SCAN's split-off energies were typically 5% under the measured ones (in Carrier and Wei, arXiv:cond-mat/0403409), while its gaps are usually too narrow, and its spin splittings have had only one test against measurement (Sakano et al., arXiv:1205.3005)."}, "notes": ["The bands, and so the gap, were made self-consistent with spin–orbit coupling, with no atom moved.", "The crystal has an inversion, which with time reversal keeps every level twofold, so no band's spins are split.", "Coordinates of k are in the reciprocal axes of the conventional cell.", "The remaining notes are on the crystal's structure and ground state.", "Without spin–orbit coupling, a narrow gap in r²SCAN+rVV10 of a compound of Sb, Te, Hg or Tl can be too wide as well as too narrow."], "structure": {"cell": {"a": 13.799, "b": 4.124, "c": 9.844, "beta": 124.41}, "sites": [["Ba", "4i", 0.0937, 0, 0.3903], ["Sb", "4i", 0.3129, 0, 0.8584], ["O", "4i", 0.3152, 0, 0.662], ["Se", "2a", 0, 0, 0], ["Se", "4i", 0.3586, 0, 0.2843]], "relaxed_in": "r²SCAN+rVV10", "starting_structure": "a guess, made by putting other elements into another crystal's structure, and relaxing or resizing it with learned potentials"}, "values": {"r²SCAN_gap_without_the_coupling_eV": 1.19, "r²SCAN_gap_with_the_coupling_eV": 1.12, "valence_top_at": "zone-boundary point k = (1, 0, 0)", "conduction_bottom_at": "near k = (0.79, 0, −0.65)", "valence_spin_splitting_meV": 0, "valence_spin_splitting_coefficient_α_eV_Å": 0, "conduction_spin_splitting_meV": 0, "conduction_spin_splitting_coefficient_α_eV_Å": 0}, "ground_state": {"method": "r²SCAN+rVV10", "program": "dft", "energy_above_hull_meV_per_atom": 0, "magnetic_order": "none"}, "notes_on_the_results": {"notes": ["Without the coupling, neither edge is a threefold level that lies clear of the other bands, so no split-off energy is given."]}, "run_times": {"this_property": ["r²SCAN single point, 2 runs (9 atoms): 7 s (48 k-points) and 16 s (180 k-points) on 4 vCPUs (AMD EPYC).", "r²SCAN single point with band energies, 2 runs (9 atoms, 48 k-points): 10 s (bands at 15 k-points) and 19 s (bands at 89 k-points) on 4 vCPUs (AMD EPYC).", "r²SCAN+SOC single point with band energies (9 atoms, 48 k-points, with a search for the band edges over many further k-points): 12 s on 16 vCPUs (AMD EPYC).", "Together these used 6.7 vCPU-minutes."]}}